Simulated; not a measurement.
{"formula": "K4Sn3Se8", "space_group": "Ccce", "property": "band gap", "method": {"name": "HSE06, without phonons or spin–orbit coupling, but for the values that name the coupling", "program": "dft", "known_error": "In our tests on 150 semiconductors to which it gave 1 to 4 eV, HSE06 missed the measured gap by 0.3 eV on average, and was up to about 1 eV too narrow in ionic ones."}, "notes": ["The change that spin–orbit coupling makes to the gap is from HSE06 made self-consistent with it.", "In our tests on 16 gaps under 4 eV, HSE06 with the coupling was 0.2 eV narrower than measured on average, and it can be 1 eV narrower in an ionic crystal.", "Coordinates of k are in the reciprocal axes of the conventional cell."], "values": {"band_gap_eV": 2.42, "gap_type": "direct", "valence_top_at": "Γ", "conduction_bottom_at": "Γ", "least_direct_gap_eV": 2.42, "band_gap_with_spin_orbit_eV": 2.35, "least_direct_gap_with_spin_orbit_eV": 2.35}, "structure": {"origin_choice": 2, "cell": {"a": 8.174, "b": 27.846, "c": 8.147}, "sites": [["K", "8f", 0, 0.5165, 0.25], ["K", "8f", 0, 0.6435, 0.25], ["Sn", "4a", 0, 0.25, 0.25], ["Sn", "8f", 0, 0.1235, 0.25], ["Se", "16i", 0.1649, 0.1892, 0.0853], ["Se", "16i", 0.1831, 0.0763, 0.4335]], "relaxed_in": "r²SCAN+rVV10", "starting_structure": "a calculated one from the Materials Project"}, "ground_state": {"method": "r²SCAN+rVV10", "program": "dft", "energy_above_hull_meV_per_atom": 0, "band_gap_eV": 1.87, "band_gap_with_spin_orbit_eV": 1.81, "magnetic_order": "none"}, "notes_on_the_results": {"notes": ["The valence bands are as high at the zone-boundary point k = (0, 1, 0), to within 0.01 eV."]}, "run_times": {"this_property": ["HSE06 single point with band energies, 2 runs (30 atoms): 25 s (6 k-points, bands at 1 k-point) and 39 s (9 k-points, bands at 5 k-points) on 32 vCPUs (AMD EPYC).", "HSE06+SOC single point with band energies (30 atoms, 6 k-points, bands at 1 k-point): 2.3 min on 32 vCPUs (AMD EPYC).", "Together these used 1.8 vCPU-hours."]}}